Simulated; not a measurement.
{"formula": "Na2Hg3S4", "space_group": "Pbca", "property": "relaxed structure and formation energy", "method": {"name": "r²SCAN", "program": "our DFT code", "known_error": "On compounds other than oxides and halides in our tests, it missed measured formation enthalpies by 0.06 eV per atom and volumes by 1.6% on average. Its competing phases and elements may have used any of our builds. Put on one zero, their energies agreed within 0.13 meV per atom in nine of ten, but about one magnetic run in fifty ended in another state."}, "notes": ["A learned potential took the relaxation's first steps, and DFT finished it. No distortion of lower symmetry was looked for, except any that an order of spins or orbitals brings, so the crystal may be unstable against one.", "The values with spin–orbit coupling rest on a further run, with no atom moved. All the others leave it out. In our tests on six compounds, our DFT code and VASP differed by 0.01 eV per atom on average in the coupling's effect on the formation energy.", "The hull is built from a list of measured and predicted phases of these elements, in the same method. Most of those were relaxed by a learned potential and then loosely by DFT, which in a few left the potential's cell as it was.", "A label such as Hg1 counts that element's sites, in the structure's order.", "The gap in r²SCAN is typically 20 to 30% too narrow, by our tests."], "values": {"formation_energy_eV_per_atom": -0.624, "energy_above_hull_meV_per_atom": 0, "cohesive_energy_eV_per_atom": 2.33, "band_gap_eV": 1.66, "gap_is_direct": false, "least_direct_gap_eV": 1.69, "density_g_per_cm3": 5.96, "volume_Å3_per_atom": 24.03, "magnetic_order": "none", "formation_energy_with_spin_orbit_eV_per_atom": -0.635, "band_gap_with_spin_orbit_eV": 1.67, "least_direct_gap_with_spin_orbit_eV": 1.69, "dimensions_of_bonding": 3, "is_polar": false, "nearest_neighbours_Å": {"Hg–S": 2.35, "Na–S": 2.86}, "neighbours": {"Na": "6 S (5 at 2.86 to 2.95 and 1 at 3.60 Å) and 3 Hg (1 at 3.43, 1 at 3.44 and 1 at 3.54 Å) [NaS₆ octahedron, uneven bonds, angles 77 to 112°]", "Hg1": "2 S at 2.35 Å (180° apart) [4 more S at 3.36 to 3.37 Å]", "Hg2": "4 S (1 at 2.43, 2 at 2.55 and 1 at 3.24 Å) [HgS₃ trigonal plane; 1 more S at 3.77 Å]", "S1": "4 Hg (2 at 2.43 to 2.55 and 2 at 3.24 to 3.36 Å, the nearest two 97° apart) and 3 Na (2 at 2.95 and 1 at 3.60 Å)", "S2": "2 Hg at 2.35 and 2.55 Å (98° apart) and 3 Na (1 at 2.86, 1 at 2.91 and 1 at 2.94 Å)"}, "shortest_distances_of_other_pairs_Å": {"Hg–Hg": 3.71, "Na–Na": 3.74}, "lowest_mixture_of_other_formulas": [{"formula": "Na2HgS2", "space_group": "Pbca", "share_of_atoms": 0.556, "formation_energy_eV_per_atom": -0.93, "structure_is_from": "the Materials Project"}, {"formula": "HgS", "space_group": "P3_221", "share_of_atoms": 0.444, "formation_energy_eV_per_atom": -0.24, "structure_is_from": "the Materials Project"}], "energy_above_that_mixture_meV_per_atom": -1}, "structure": {"cell": {"a": 7.444, "b": 14.014, "c": 8.293}, "sites": [["Na", "8c", 0.0664, 0.108, 0.3813], ["Hg", "4a", 0, 0, 0], ["Hg", "8c", 0.2325, 0.6917, 0.7273], ["S", "8c", 0.0104, 0.7317, 0.3984], ["S", "8c", 0.2372, 0.0154, 0.6554]], "relaxed_in": "r²SCAN", "before_relaxation": {"source": "a calculated one from the Materials Project", "space_group": "Pbca", "cell": {"a": 7.445, "b": 14.019, "c": 8.3}, "sites": [["Na", "8c", 0.0663, 0.1088, 0.382], ["Hg", "4a", 0, 0, 0], ["Hg", "8c", 0.2328, 0.6914, 0.7274], ["S", "8c", 0.0108, 0.7311, 0.3985], ["S", "8c", 0.2363, 0.015, 0.6559]]}}, "notes_on_the_results": {"notes": ["Through its 6 S, Na shares a face with 1 Hg, edges with 3 Na and 2 Hg, and corners with 6 Na (Na–S–Na 124 to 168°) and 8 Hg. Through its 2 S, Hg1 shares corners with 6 Na and 2 Hg (Hg–S–Hg 98°). Through its 4 S, Hg2 shares a face with 1 Na, edges with 2 Na, and corners with 5 Na and 7 Hg (Hg–S–Hg 97 to 146°).", "The formation energy is relative to bcc Na, solid Hg and orthorhombic S₈.", "Learned potentials relaxed some other structures of this formula and put them higher, and DFT didn't calculate them. The nearest is in space group Ibam, and is estimated to lie about 65 meV per atom higher.", "The relaxed crystal is itself among the listed phases, one from the Materials Project, and the Materials Project or the COD lists a sample in its space group.", "No moments survive from a start with parallel spins.", "The band gap is indirect, from a point near k = (0, 0, 0.33) to Γ. At their nearest, the two edges' k-points lie 0.25 Å⁻¹ apart. The least direct gap lies at Γ. Here k is in the reciprocal axes of the conventional cell."]}, "run_times": {"relaxation_and_ground_state": ["The learned potential PET-MAD, first guess at the structure, which DFT may not use (36 atoms): 12 s on 4 vCPUs (Intel Xeon).", "Our DFT code, r²SCAN single point, 2 runs (36 atoms): 21 s (48 k-points) and 24 s (18 k-points, spin-polarised) on 16 vCPUs (AMD EPYC).", "Our DFT code, r²SCAN single point (36 atoms, 8 k-points): 23 s on 4 vCPUs (AMD EPYC).", "Our DFT code, r²SCAN relaxation (36 atoms, 18 k-points, 6 steps): 30 s on 16 vCPUs (AMD EPYC).", "Our DFT code, r²SCAN single point with band energies, 2 runs (36 atoms, 18 k-points): 14 s (bands at 11 k-points) and 24 s (bands at 23 k-points) on 16 vCPUs (AMD EPYC).", "Our DFT code, r²SCAN+SOC single point with band energies (36 atoms, 8 k-points, bands at 14 k-points): 50 s on 16 vCPUs (AMD EPYC).", "Together these used 46 vCPU-minutes."]}}